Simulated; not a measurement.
{"formula": "BaSi2O5", "space_group": "C2/c", "property": "point defect", "of": {"defect": "interstitial Si"}, "method": {"name": "r²SCAN supercell at one k-point, searched from several starting structures in PBEsol, corrected for its size, and set against HSE06's band edges", "program": "VASP 6.6.1, with our DFT code for the band edges and the permittivity, and pydefect 0.10.1 for the correction", "known_error": "This sort of defect wasn't checked systematically, but donors' levels deeper than 0.1 eV were 0.4 eV from measured ones on average, and anion vacancies' 0.6 eV; formation energies were 0.5 eV off for Schottky and Frenkel pairs, nearly all in halides, and a like calculation of neutral oxygen vacancies was 0.8 eV off."}, "notes": ["Charges from +4 to 0 were calculated, in a supercell of 96 atoms whose images lie 9.3 Å apart. There, at one mean-value k-point, away from Γ, VASP relaxed 19 defect structures with PBEsol, and then, with r²SCAN, the best at each charge that the defect held. A relaxation stops, often at its first step in the second functional, once it is predicted to gain under 4 meV more in the first or 8 meV in the second, and that gain is counted. One that runs out of steps may have up to 50 meV left. The size correction (after Kumagai and Oba) uses a static permittivity of 6.7 to 9.2 by axis.", "Each charge's spin was chosen at a k-point that splits degenerate levels, and in PBEsol unless another came close there, so a higher one may be the true one. Only its likeliest places were calculated, so a lower one may have been missed. Only the nearest neighbours are listed, so longer bonds may be left out.", "The remaining notes are on the crystal's structure and ground state.", "The gap in r²SCAN is typically 20 to 30% too narrow, by our tests."], "caution": "Some of these results are doubtful; see the notes after them.", "values": {"stable_charges": null, "transition_levels": null, "formation_energy_with_fermi_level_at_valence_band_top_eV": null, "formation_energy_with_fermi_level_in_mid_gap_eV": null}, "structure": {"cell": {"a": 23.231, "b": 4.657, "c": 13.655, "beta": 97.53}, "sites": [["Ba", "4a", 0, 0, 0], ["Ba", "8f", 0.1638, 0.4523, 0.4362], ["Si", "8f", 0.0664, 0.1069, 0.7711], ["Si", "8f", 0.1022, 0.4116, 0.1504], ["Si", "8f", 0.237, 0.3758, 0.1795], ["O", "4e", 0, 0.77, 0.25], ["O", "8f", 0.0705, 0.4665, 0.5498], ["O", "8f", 0.0693, 0.1217, 0.1807], ["O", "8f", 0.0864, 0.0064, 0.3789], ["O", "8f", 0.1077, 0.3792, 0.7476], ["O", "8f", 0.1687, 0.322, 0.1355], ["O", "8f", 0.2297, 0.0072, 0.9061], ["O", "8f", 0.2369, 0.4354, 0.7806]], "relaxed_in": "r²SCAN", "starting_structure": "a measured one from the Crystallography Open Database"}, "ground_state": {"method": "r²SCAN", "program": "our DFT code", "energy_above_hull_meV_per_atom": 0, "magnetic_order": "none"}, "notes_on_the_results": {"notes": ["The band edges are HSE06's, by our DFT code, 6.6 eV apart. Aligned by the mean electrostatic potential, HSE06's valence-band top lies 0.81 eV below r²SCAN's, and its conduction-band bottom 0.31 eV above r²SCAN's, whose gap is 5.45 eV with the supercell's settings. Unless it is said below, a deep level stays put while those edges move, so its depth changes by that edge's shift.", "The defect's levels aren't settled, since at a charge of +4 and +3 the whole cell rearranged. Started from the same rearrangement, the perfect supercell gains nothing that matters in PBEsol, so the rearrangement is the defect's own, and reaches too far for this cell.", "The study goes on without counting those runs of the defect, so none of the numbers below is settled. As the Fermi level rises through the gap, the defect's charge goes from +4 to +2, then +1, then 0. (+4/+2) lies 1.40 eV above the valence-band top and 5.18 eV below the conduction-band bottom. It takes more than one electron at once (negative U), and there the charge +3 lies 0.55 eV higher. (+2/+1) lies 3.25 eV above the valence-band top and 3.32 eV below the conduction-band bottom. (+1/0) lies 5.03 eV above the valence-band top and 1.54 eV below the conduction-band bottom.", "At a charge of +2, it has 2 O at 1.66 to 1.71 Å, and 2 Ba atoms have moved 0.6 to 0.7 Å away from it. At a charge of +1, with one unpaired electron and 50% of the atoms' spin on one Si, it has 2 O at 1.74 Å, and one Ba atom has moved 1.0 Å away from it. At a charge of +4, it has 4 O at 1.59 to 1.70 Å, and 2 O atoms have moved 0.8 to 0.9 Å towards it. At a charge of 0, it has 2 O at 1.84 Å, and one Ba atom has moved 0.9 Å away from it.", "Formation energy, not settled: 2.92 eV with the Fermi level in mid-gap (−6.41 eV at the valence-band top and 4.67 eV at the conduction-band bottom), under the conditions of growth that favour the defect most, with a chemical potential, counted from the element at 0 K, of 0.00 eV for Si, in equilibrium with elemental Si. Under the conditions that favour it least, it costs 6.91 eV more. Where the energy is below zero, the defect would form until it had moved the Fermi level.", "At a charge of +2 the defect can capture an electron from the conduction-band bottom, which frees 3.32 eV. Its luminescence isn't settled, since its levels aren't, so these numbers are only for information. The atoms then rearrange, by 27.2 amu^½ Å in mass-weighted distance, and give 1.68 eV to phonons, so the emission peaks at 1.64 eV. Of that relaxation, 0.43 eV is the correction for the cell's size, mostly for the ions' polarisation beyond it. The motion and its forces are only those within the cell. An atom moves by 1.5 Å or more, so that distance is too long if a like site lies nearer. By the forces that set off that motion, the phonons' mean energy is 65 meV, and so the Huang–Rhys factor is 26. That makes the band 0.78 eV wide at half its height in the cold, and 0.84 eV at 300 K. The two states' parabolas cross 0.40 eV up, which is the classical barrier to capture without light. Any error in HSE06's gap passes into these energies.", "At a charge of +4 and +3 at least one starting structure didn't settle, or rearranged the whole cell, and is left out. No run was made at a negative charge, since the search stops where PBEsol shows no level of the defect's own for more electrons, so such a state isn't ruled out.", "These further numbers aren't settled. States at a charge of +4 and +3 aren't counted, since the whole cell rearranged. If they are counted, then by r²SCAN's own states, at +4, +3, +2, +1 and 0, (+4/+3) lies 1.09 eV above the valence-band top, and (+3/+2) lies 3.20 eV above the valence-band top.", "Another form of this crystal is 5 meV per atom lower, so this one may be unstable to a distortion that this supercell can't hold."]}, "run_times": {"this_property": ["Our DFT code, r²SCAN single point (48 atoms, 15 k-points): 13 s on 16 vCPUs (AMD EPYC).", "Our DFT code, HSE06 single point (48 atoms, 10 k-points): 2.6 min on 32 vCPUs (AMD EPYC).", "Our DFT code, r²SCAN single point with band energies (48 atoms, 48 k-points, bands at 4 k-points): 21 s on 16 vCPUs (AMD EPYC).", "Our DFT code, r²SCAN DFPT Γ-point phonons, permittivity and Born charges with their ground state (48 atoms, 15 k-points, further k-points of its own for the field's response): 2.3 min on 16 vCPUs (AMD EPYC).", "pydefect, finite-size charge corrections, 22 runs: 2 to 4 s each on 4 vCPUs, summing to 64 s.", "Its runs, timed or not, include those on the perfect crystal, and any on an element, but not those behind its hull of competing phases."]}}